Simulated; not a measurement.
{"formula": "Ba3Au2Zn2Sb4", "space_group": "P-3m1", "property": "plasma frequency and Fermi velocity", "method": {"name": "r²SCAN+rVV10", "program": "The DFT code and BoltzTraP2 26.3.1", "known_error": "In our tests on 28 metals, its plasma frequencies missed the measured ones by 13% in the median and were mostly too high, most of all in the magnets Fe and FeSn, at 1.7 and 2.6 times the measured."}, "caution": "Some of these results are doubtful; see the notes after them.", "structure": {"cell": {"a": 4.702, "c": 17.201}, "sites": [["Ba", "1a", 0, 0, 0], ["Ba", "2c", 0, 0, 0.2748], ["Au", "2d", "1/3", "2/3", 0.1382], ["Zn", "2d", "1/3", "2/3", 0.5619], ["Sb", "2d", "1/3", "2/3", 0.4016], ["Sb", "2d", "1/3", "2/3", 0.8634]], "relaxed_in": "r²SCAN+rVV10", "starting_structure": "a calculated one, made by putting other elements into a structure from the Materials Project or the Crystallography Open Database and relaxing it with the learned potential PET-OMat"}, "values": {"plasma_frequency_eV": null, "rms_fermi_velocity_1e5_m_per_s": null, "resistivity_times_mean_free_path_1e-16_ohm_m2": null}, "ground_state": {"method": "r²SCAN+rVV10", "program": "dft", "energy_above_hull_meV_per_atom": 33, "magnetic_order": "none"}, "notes_on_the_results": {"notes": ["The sums over the Fermi surface are at 300 K, without spin–orbit coupling. The plasma frequency is Drude's, unscreened. All electrons are taken to have one mean free path λ, which isn't calculated. Correlations that make electrons heavier are left out. The figures below failed a check, so they are only a guide, and aren't given as values.", "The plasma frequency is 1.15 eV in the ab plane and 0.09 along c, with a root mean square of 0.94. The root-mean-square velocity is 5.52 × 10⁵ m/s. On their own k-mesh, these sums have 0.033 states per eV and atom at the Fermi level.", "The resistivity times λ is 236 × 10⁻¹⁶ Ω m² in the ab plane and 18000 along c, with a harmonic mean of 352. A product of over 999 isn't given as a value, since it is only rough, and the k-mesh's noise can make it far too low.", "A plasma frequency under 0.2 eV may be mostly the k-mesh's noise.", "These figures fail our check of the slopes at some points, where the interpolated ones are about 15% too shallow.", "The remaining notes are on the crystal's structure and ground state.", "The ground state's bands, in r²SCAN+rVV10, touch or overlap only slightly, and that functional can close a real gap."]}, "run_times": {"this_property": ["r²SCAN+rVV10 single point with band energies, 22 runs (11 atoms, 225 k-points): from 11 s (bands at 36 k-points) to 78 s (bands at 1,490 k-points) on 16 vCPUs (AMD EPYC), summing to 18 min.", "BoltzTraP2, band interpolation and Boltzmann transport, 5 runs (11 atoms, 7 bands): from 2 s (36 irreducible k-points) to 16 s (1,517 irreducible k-points) on 4 vCPUs (AMD EPYC), summing to 30 s.", "BoltzTraP2, band interpolation and Boltzmann transport, 2 runs (11 atoms, 7 bands): 61 s (4,197 irreducible k-points) and 10 min (11,920 irreducible k-points) on 32 vCPUs (Intel Xeon).", "Together these used 11 vCPU-hours."]}}